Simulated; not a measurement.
{"formula": "CsTl2PuI6", "space_group": "R3", "property": "magnetic ground state among collinear orders", "method": {"name": "r²SCAN+U (U = 1 eV on Pu)", "program": "dft", "known_error": "Our tests don't give its error for the magnetic order of a compound of Np or Pu, and it can choose the wrong order, or give one to a crystal that really has none."}, "notes": ["The moments are spins alone, and a site's is that within a sphere whose radius is about 0.4 of its atom's shortest bond.", "The values with spin–orbit coupling rest on a further run, with no atom moved and the spins started along c. All the others leave it out. A small change in an actinide's spin doesn't show that the coupling matters little.", "The moments on plutonium are the spins alone, without the orbital moment, which opposes the spin and is usually as large or larger. The real moments on plutonium, and their order, may be quite different, or they may vanish. With five 5f electrons plutonium's real moment is about 1 μB at most, and with six it is zero, so a larger spin here doesn't mean a larger real moment."], "caution": "Some of these results are doubtful; see the notes after them.", "structure": {"cell": {"a": 8.758, "c": 23.315}, "sites": [["Cs", "3a", 0, 0, 0], ["Tl", "3a", 0, 0, 0.1924], ["Tl", "3a", 0, 0, 0.7118], ["Pu", "3a", 0, 0, 0.5179], ["I", "9b", 0.0455, 0.3639, 0.11], ["I", "9b", 0.0802, 0.7123, 0.2693]], "relaxed_in": "r²SCAN+U (U = 1 eV on Pu)", "starting_structure": "a calculated one from the Alexandria database"}, "values": {"magnetic_order": "ferromagnetic", "kind_of_order_is_decided_in_this_method": false, "net_moment_μB_per_formula_unit": 5.0, "magnetisation_T": 0.11, "site_moments_μB": {"Pu": 4.93}, "with_spin_orbit": {"sizes_of_spin_moments_μB": {"Pu": 4.77}, "net_spin_moment_μB_per_formula_unit": 4.86}, "without_it_on_the_same_k_points": {"sizes_of_spin_moments_μB": {"Pu": 4.93}, "net_spin_moment_μB_per_formula_unit": 5.0}}, "ground_state": {"method": "r²SCAN+U", "program": "dft", "energy_above_hull_meV_per_atom": 24}, "notes_on_the_results": {"notes": ["The magnetic order is undecided, since the lowest states are too close to rank with confidence. One of them has opposed spins and no net moment, and the values are for another. The spins lie 8.7 Å or more apart and hardly couple, so they would be paramagnetic at all but the lowest temperatures.", "This is the lowest state found from eight collinear starts. With the full k-points, and relaxed only where that promised a gain, the best other state, in which the share of Pu–Pu pairs that are opposed is all at 8.74 Å and all at 9.25 Å, lies within 0.1 meV per Pu of it. The gap depends on the order: in r²SCAN+U and on the same k-points, another state, with opposed spins and no net moment, has a gap that is 0.06 eV wider.", "An order of the f orbitals strains the crystal by up to 0.4% and shifts atoms by up to 0.03 Å, which is averaged out in the structure that is given.", "The electrons with a U may settle in several states, and this is the lowest that a search found in this cell. The orbitals with a U have less symmetry than the starting structure, and the atoms were free to follow. A run that starts from free atoms' orbitals, with high parallel spins, ends instead in another insulating state. That lies 4 meV per atom above the lowest state that a search of the orbitals finds, with both on a starting guess that a learned potential had relaxed and DFT hadn't."]}}